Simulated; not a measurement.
{"formula": "CuSnGeTe3", "space_group": "P2_1/m", "property": "orbital make-up of the electronic states", "method": {"name": "r²SCAN+rVV10, with Löwdin's projections of the states", "program": "our DFT code", "known_error": "In our tests on 61 crystals, our DFT code and VASP agreed within 0.05 eV on a centre and 1 point on a share nine times in ten, but another choice of orbitals often changes a share by 10 to 60% of itself, and typically moves a centre by 0.1 eV, or by 0.3 for an early metal's d and 0.7 for a metal's p."}, "notes": ["Our DFT code projects the states on free atoms' orbitals, made orthogonal by Löwdin's method, and our own script averages over energy, so counts and shares are approximate.", "A shell's centre is the mean energy of the middle 80% of its filled states, over all its element's atoms, and its marks are the means around their 10% and 90% points. Its count includes its share of the bonds, so a formally empty shell has one too.", "Energies are from the Fermi level, and states are counted down to −12 eV, or −17 for Sn 5s, Sn 5p, Ge 4s, Ge 4p, Te 5s and Te 5p. A shell may have gaps between its marks, so its centre is a mean and needn't be a level. Weight in a distant band can pull a mark far out, and the centre too.", "Densities of states are of both spins, and are converged to about 5%, except beside narrow peaks and in dips. Those at the Fermi level are averaged over about 0.1 eV, so beside a steep edge they take in its tail.", "The rest of the states lies in shells that aren't named, such as most elements' outer s, or in no orbital, as between the atoms. Most metals' empty p shells aren't projected on, so their neighbours' counts and shares take in part of that weight.", "These states are calculated without spin–orbit coupling, which would split Sn 5p and Te 5p."], "values": {"filled_shells": {"Cu 3d": {"electrons_per_atom": 9.8, "centre_eV": -2.7, "lower_mark_eV": -3.9, "upper_mark_eV": -1.6}, "Sn 5s": {"electrons_per_atom": 1.8, "centre_eV": -6.17, "lower_mark_eV": -9.4, "upper_mark_eV": -1.2}, "Sn 5p": {"electrons_per_atom": 2.0, "centre_eV": null, "lower_mark_eV": null, "upper_mark_eV": -0.9}, "Ge 4s": {"electrons_per_atom": 1.8, "centre_eV": -7.52, "lower_mark_eV": -11.6, "upper_mark_eV": -1.3}, "Ge 4p": {"electrons_per_atom": 2.2, "centre_eV": null, "lower_mark_eV": null, "upper_mark_eV": -1.3}, "Te 5s": {"electrons_per_atom": 1.8, "centre_eV": -11.15, "lower_mark_eV": -12.4, "upper_mark_eV": -6.2}, "Te 5p": {"electrons_per_atom": 4.3, "centre_eV": -2.71, "lower_mark_eV": -6.1, "upper_mark_eV": -0.6}}, "states_at_the_fermi_level_per_eV_per_atom": 0.47, "mean_states_per_eV_per_atom_in_ranges_from_the_fermi_level": {"−1.5 to 0 eV": 0.67, "−0.3 to 0 eV": 0.54, "0 to 0.3 eV": 0.35, "0 to 1.5 eV": 0.2}, "shares_at_the_fermi_level_percent": {"Te 5p": 64, "Cu 3d": 9, "Ge 4s": 9, "Sn 5p": 6, "Sn 5s": 5, "Ge 4p": 4, "Te 5s": 1, "the rest": 3}, "states_at_the_fermi_level_per_eV_per_atom_of_its_element": {"Cu 3d": 0.26, "Sn 5s": 0.13, "Sn 5p": 0.16, "Ge 4s": 0.25, "Ge 4p": 0.11, "Te 5s": 0.01, "Te 5p": 0.6}}, "structure": {"cell": {"a": 8.607, "b": 4.212, "c": 9.222, "beta": 103.43}, "sites": [["Cu", "2e", 0.0736, 0.25, 0.0314], ["Sn", "2e", 0.174, 0.25, 0.6909], ["Ge", "2e", 0.6586, 0.25, 0.6443], ["Te", "2e", 0.1075, 0.25, 0.3581], ["Te", "2e", 0.5659, 0.25, 0.3192], ["Te", "2e", 0.758, 0.25, 0.9677]], "relaxed_in": "r²SCAN+rVV10", "starting_structure": "a calculated one from the Alexandria database"}, "ground_state": {"method": "r²SCAN+rVV10", "program": "our DFT code", "energy_above_hull_meV_per_atom": 79, "magnetic_order": "none"}, "notes_on_the_results": {"notes": ["Part of Sn 5p lies far down, among the s bands, which pull its lower mark down to −10.5 eV, and can pull its centre too, which comes out at −3.56 eV, so neither is given as a value.", "Part of Ge 4p lies far down, among the s bands, which pull its lower mark down to −11.2 eV, and can pull its centre too, which comes out at −4.06 eV, so neither is given as a value.", "Within 1.5 eV of the Fermi level the density of states, per eV and atom and averaged over about 0.1 eV, is highest (0.84) at −1.30 eV. Within 1.5 eV of the Fermi level it is lowest (0.007) at +0.75 eV."]}, "run_times": {"this_property": ["Our DFT code, r²SCAN+rVV10 single point with density of states (12 atoms, 180 k-points, 1,024-point k-mesh for the density of states): 50 s on 16 vCPUs (AMD EPYC)."]}}